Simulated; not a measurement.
{"material": "amorphous SiO₂/largely crystalline HfO₂ with an oxide layer of 50% Ta and 50% V", "family": "dipole layers between amorphous silica and largely crystalline hafnia", "design": {"dopant": "Ta", "codopant": "V", "share": 50}, "added_cations_1e14_per_cm2": {"Ta": 3.63, "V": 3.63}, "method": "Learned potentials made this structure. NEP89 quenched the two films, and PET-MAD relaxed them, and then, with every mass set to 25 u, melted the middle of the stack at 5000 K, held it at 3200 K for 4.5 ps, cooled it to 1400 K in 9 ps and then to 100 K, and relaxed it. r²SCAN at 500 eV (PAW, Γ point, dipole correction) then relaxed it for up to 12 steps, towards 0.12 eV/Å. Atoms tagged 0 stayed where the potentials put them, and those tagged 2 moved as one body. The undoped stacks' and crystalline oxides' values were calculated beforehand in the DFT code, with the same PAW files. A threshold shift is the vacuum step of a blank, which is the same stack with a layer of HfO₂, less this stack's.", "check_against_measurements": "This method missed its check: for six elements, differences between mean shifts were 0.32 V off, where 0.25 was allowed and predicting no change gives 0.44. That supports a large change's direction, and not its size. The other quantities are unchecked. No measured shift was compared for V.", "limits": "There is no silicon channel, gate metal or fixed charge, and the layer was put at the interface by hand. The potentials have no explicit long-range electrostatics. PET-MAD's energies favour large dipoles more than r²SCAN's do, so it probably exaggerates differences between layers. The slab's free faces can set its gap. The melt's height is fixed by an assumed volume for each oxide, which the added thickness mostly repeats.", "note": "This is one small glass. Its step scatters from glass to glass by 0.6 to 1.2 V, depending on the layer, so only the mean of many is a prediction. A state's shares are as the DFT code divides it among the atoms, and another division would give other shares.", "zero_of_the_shifts": "The blank only adds HfO₂ to HfO₂, which should shift nothing, yet its vacuum step lies 0.26 ± 0.05 V from that of the stack with no layer, for an unknown cause. So the zero of these shifts is unsure by about that much, and those from the blank were mostly more negative than the measured ones.", "threshold_shift_of_all_cells_V": {"mean": -0.324, "standard_error": 0.056, "cells": 124, "mean_from_the_stack_with_no_layer": -0.07}, "r2SCAN": {"vacuum_step_hafnia_less_silica_eV": -1.449, "slab_gap_eV": 1.767, "highest_filled_state_shares": {"O": 0.96, "Si": 0.0, "Hf": 0.04, "V": 0.0, "Ta": 0.0}, "lowest_empty_state_shares": {"O": 0.29, "Si": 0.0, "Hf": 0.02, "V": 0.68, "Ta": 0.01}, "threshold_shift_V": 0.358, "largest_force_left_eV_per_angstrom": 0.089, "dopants": {"Ta": {"effective_coordination_number": 5.09, "oxygen_bond_angstrom": 1.94, "share_of_its_oxygens_on_Si": 0.17, "share_of_its_oxygens_on_Hf": 0.56}, "V": {"effective_coordination_number": 3.9, "oxygen_bond_angstrom": 1.726, "share_of_its_oxygens_on_Si": 0.12, "share_of_its_oxygens_on_Hf": 0.56}}, "Si_O_Si_bridges": 45, "oxygens_on_one_Si": 6, "O_O_bonds": 0}, "structure_from_the_learned_potentials": {"cell_angstrom": [10.5, 10.5, 30.0], "elements": "O O O Si O O Si Si O O O O O O Si O O Si Si O O O Si O O Si Si Si Si O O O Si Si O O O O O O O O O Si O Si O O O O O O Si Si Si O Si O Si O Si O O Si O Si Si O O O O O O O Hf Hf O O O Hf O O O Hf O Hf Hf O O O O Hf O Hf O O Hf O Hf O Hf O O Hf O Hf O O O O O O Hf O O O O Hf Hf Hf O O O O O Hf O Hf O O O Hf Hf Hf O O Hf O Hf O O O O O O O V V O O Ta O O O O V O O Ta O O O O Ta Ta O O O V O O O", "tags": "0101010001001100011110011111000000101000011100110011001110000000111100112121111221111222211111112111122221221222211122112221111212112112212211211111111111111111111111111111", "positions_angstrom": [[1.491, 1.993, 8.827], [2.266, 4.257, 10.274], [9.067, 2.102, 5.321], [5.142, 8.321, 11.879], [9.126, 8.83, 7.478], [2.888, 5.561, 12.701], [10.117, 4.784, 8.202], [3.852, 3.66, 6.49], [1.049, 8.034, 7.545], [4.764, 8.489, 10.324], [8.272, 7.332, 5.478], [5.706, 0.946, 8.048], [7.555, 2.116, 9.751], [0.16, 10.296, 8.446], [5.2, 6.271, 7.104], [8.322, 10.027, 5.283], [3.523, 3.583, 8.05], [0.716, 0.778, 9.554], [2.044, 4.455, 11.898], [0.476, 4.78, 12.15], [8.243, 8.633, 11.957], [2.605, 4.09, 5.578], [10.39, 8.672, 8.481], [3.018, 0.476, 12.547], [8.65, 6.025, 11.91], [8.622, 1.98, 10.982], [7.403, 9.948, 11.487], [9.558, 4.798, 11.381], [1.323, 4.971, 5.952], [8.034, 4.657, 5.675], [4.728, 7.453, 6.098], [4.507, 6.543, 8.552], [7.152, 0.854, 8.799], [3.943, 8.838, 6.394], [2.425, 7.648, 10.037], [4.949, 4.838, 6.4], [9.914, 4.839, 9.787], [9.481, 3.463, 7.498], [6.614, 1.457, 5.602], [8.233, 0.871, 7.58], [0.058, 4.29, 5.212], [7.264, 10.08, 9.841], [2.478, 2.996, 12.499], [3.803, 7.86, 9.202], [1.112, 4.947, 7.58], [1.286, 8.006, 5.933], [10.077, 1.455, 10.483], [3.641, 2.06, 10.323], [4.82, 10.1, 5.968], [6.773, 6.34, 7.366], [6.924, 8.805, 16.686], [10.44, 8.187, 10.009], [9.26, 3.594, 5.881], [5.319, 1.043, 6.458], [2.717, 2.998, 9.325], [1.658, 10.242, 10.403], [3.523, 1.9, 11.929], [9.29, 6.03, 7.563], [9.034, 8.709, 5.854], [0.013, 8.662, 5.204], [8.076, 6.075, 6.482], [2.578, 8.879, 5.544], [1.52, 6.485, 5.455], [8.101, 0.973, 5.957], [5.935, 9.729, 12.2], [1.358, 8.662, 10.721], [7.71, 7.186, 12.539], [1.301, 8.614, 12.316], [3.565, 8.89, 7.973], [4.25, 2.17, 6.062], [3.929, 8.151, 12.939], [8.06, 0.836, 11.999], [6.948, 5.432, 24.089], [5.448, 3.714, 20.556], [4.235, 5.669, 24.189], [4.887, 9.078, 20.44], [8.838, 0.343, 19.249], [4.628, 2.978, 17.945], [6.678, 6.21, 16.869], [4.352, 1.766, 24.228], [8.259, 0.317, 24.231], [2.45, 1.781, 19.8], [7.652, 2.686, 18.97], [9.155, 9.119, 20.298], [4.157, 2.403, 15.214], [7.017, 7.359, 23.403], [1.453, 3.625, 22.62], [5.314, 7.382, 24.622], [0.033, 3.549, 24.208], [5.577, 0.504, 20.544], [2.158, 7.959, 14.848], [1.662, 0.039, 19.036], [4.839, 7.823, 15.543], [5.162, 9.744, 16.728], [8.347, 1.28, 21.839], [3.164, 5.925, 18.82], [9.61, 9.139, 24.024], [3.466, 9.648, 22.032], [4.243, 5.426, 20.384], [9.144, 1.49, 16.443], [9.068, 2.205, 20.179], [8.076, 8.117, 24.796], [8.362, 6.242, 22.258], [9.226, 5.169, 23.783], [5.743, 2.015, 22.796], [5.851, 2.086, 19.27], [2.766, 2.175, 23.147], [4.946, 5.456, 22.374], [0.555, 10.234, 20.655], [2.381, 5.081, 23.626], [3.03, 0.058, 24.388], [8.535, 9.072, 22.314], [6.437, 3.937, 22.641], [7.086, 8.872, 20.149], [7.912, 6.05, 19.334], [2.644, 6.687, 21.261], [10.309, 6.829, 24.269], [4.225, 8.996, 23.858], [3.453, 6.41, 14.4], [8.31, 10.209, 17.314], [4.683, 3.716, 24.703], [5.543, 0.076, 24.349], [8.07, 3.356, 23.687], [1.475, 7.566, 17.404], [10.437, 7.437, 20.617], [9.339, 5.522, 20.475], [2.778, 9.002, 19.547], [9.437, 1.861, 23.565], [5.38, 7.02, 20.144], [0.258, 0.411, 24.176], [5.014, 8.778, 18.396], [6.907, 7.546, 18.562], [6.879, 0.176, 22.723], [1.77, 7.169, 19.447], [0.253, 1.972, 18.579], [2.929, 7.409, 24.084], [1.739, 0.279, 22.655], [6.355, 0.624, 17.638], [1.345, 6.886, 22.877], [5.85, 8.83, 22.455], [0.412, 1.906, 22.097], [0.171, 5.234, 22.248], [0.887, 8.855, 22.992], [8.812, 8.451, 18.382], [5.002, 1.99, 12.644], [0.386, 5.7, 18.745], [4.912, 1.133, 14.209], [6.25, 6.787, 15.372], [8.767, 3.415, 11.687], [1.415, 2.067, 16.061], [3.266, 2.343, 16.859], [7.565, 7.133, 14.164], [4.0, 10.231, 14.846], [1.1, 10.15, 14.723], [2.356, 5.367, 15.734], [10.446, 2.425, 16.868], [0.586, 9.943, 17.506], [0.019, 3.695, 20.209], [0.834, 5.732, 16.825], [3.371, 0.58, 17.454], [6.323, 0.818, 14.884], [9.293, 9.313, 15.749], [2.468, 4.067, 20.813], [2.42, 9.478, 13.621], [0.502, 8.734, 16.006], [2.114, 3.693, 17.913], [6.164, 7.065, 12.0], [10.311, 6.82, 15.75], [1.618, 3.266, 19.497], [10.169, 4.104, 16.625], [8.204, 3.892, 21.249], [5.322, 5.571, 14.623]]}, "structure_after_r2SCAN": {"cell_angstrom": [10.5, 10.5, 30.0], "elements": "O O O Si O O Si Si O O O O O O Si O O Si Si O O O Si O O Si Si Si Si O O O Si Si O O O O O O O O O Si O Si O O O O O O Si Si Si O Si O Si O Si O O Si O Si Si O O O O O O O Hf Hf O O O Hf O O O Hf O Hf Hf O O O O Hf O Hf O O Hf O Hf O Hf O O Hf O Hf O O O O O O Hf O O O O Hf Hf Hf O O O O O Hf O Hf O O O Hf Hf Hf O O Hf O Hf O O O O O O O V V O O Ta O O O O V O O Ta O O O O Ta Ta O O O V O O O", "tags": "0101010001001100011110011111000000101000011100110011001110000000111100112121111221111222211111112111122221221222211122112221111212112112212211211111111111111111111111111111", "positions_angstrom": [[1.491, 1.993, 8.827], [2.359, 4.162, 10.283], [9.067, 2.102, 5.321], [5.355, 8.231, 11.775], [9.126, 8.83, 7.478], [3.07, 5.358, 12.652], [10.117, 4.784, 8.202], [3.852, 3.66, 6.49], [1.049, 8.034, 7.545], [4.896, 8.471, 10.26], [8.272, 7.332, 5.478], [5.706, 0.946, 8.048], [7.502, 2.136, 9.746], [0.167, 10.293, 8.45], [5.2, 6.271, 7.104], [8.322, 10.027, 5.283], [3.523, 3.583, 8.05], [0.684, 0.802, 9.553], [2.176, 4.262, 11.903], [0.603, 4.556, 12.18], [8.45, 8.705, 11.935], [2.605, 4.09, 5.578], [10.39, 8.672, 8.481], [3.317, 0.282, 12.442], [8.972, 6.097, 11.867], [8.598, 2.044, 10.955], [7.541, 9.967, 11.469], [9.713, 4.755, 11.384], [1.323, 4.971, 5.952], [8.034, 4.657, 5.675], [4.728, 7.453, 6.098], [4.507, 6.543, 8.552], [7.152, 0.854, 8.799], [3.943, 8.838, 6.394], [2.484, 7.719, 10.047], [4.949, 4.838, 6.4], [10.024, 4.807, 9.79], [9.481, 3.463, 7.498], [6.614, 1.457, 5.602], [8.233, 0.871, 7.58], [0.058, 4.29, 5.212], [7.344, 10.082, 9.833], [2.638, 2.79, 12.453], [3.843, 7.875, 9.197], [1.112, 4.947, 7.58], [1.286, 8.006, 5.933], [10.037, 1.539, 10.413], [3.714, 1.936, 10.22], [4.82, 10.1, 5.968], [6.773, 6.34, 7.366], [7.352, 8.544, 16.51], [10.481, 8.188, 10.011], [9.26, 3.594, 5.881], [5.319, 1.043, 6.458], [2.764, 2.927, 9.307], [1.578, 10.295, 10.48], [3.71, 1.745, 11.828], [9.29, 6.03, 7.563], [9.034, 8.709, 5.854], [0.013, 8.662, 5.204], [8.076, 6.075, 6.482], [2.578, 8.879, 5.544], [1.52, 6.485, 5.455], [8.101, 0.973, 5.957], [6.078, 9.666, 12.183], [1.382, 8.688, 10.738], [7.978, 7.216, 12.453], [1.456, 8.558, 12.327], [3.565, 8.89, 7.973], [4.25, 2.17, 6.062], [4.176, 7.925, 12.832], [8.106, 0.883, 11.986], [7.482, 5.179, 23.934], [5.944, 3.448, 20.396], [4.77, 5.416, 24.034], [5.401, 8.838, 20.287], [9.303, 0.091, 19.084], [5.092, 2.731, 17.754], [7.0, 5.951, 16.747], [4.887, 1.514, 24.073], [8.794, 0.065, 24.076], [2.926, 1.544, 19.656], [8.14, 2.434, 18.803], [9.654, 8.872, 20.13], [4.584, 2.108, 15.02], [7.552, 7.107, 23.247], [1.988, 3.372, 22.464], [5.849, 7.129, 24.467], [0.568, 3.297, 24.053], [6.065, 0.266, 20.331], [2.479, 7.711, 14.719], [2.15, -0.202, 18.879], [5.158, 7.59, 15.467], [5.603, 9.504, 16.583], [8.875, 1.022, 21.684], [3.694, 5.694, 18.668], [10.145, 8.887, 23.869], [3.991, 9.405, 21.877], [4.765, 5.176, 20.229], [9.609, 1.216, 16.276], [9.552, 1.939, 20.01], [8.611, 7.865, 24.64], [8.897, 5.989, 22.103], [9.76, 4.916, 23.627], [6.278, 1.763, 22.64], [6.332, 1.856, 19.068], [3.301, 1.923, 22.992], [5.481, 5.204, 22.219], [1.04, 10.003, 20.488], [2.916, 4.829, 23.471], [3.565, -0.194, 24.233], [9.07, 8.82, 22.158], [6.972, 3.685, 22.485], [7.587, 8.626, 19.992], [8.443, 5.806, 19.163], [3.18, 6.448, 21.112], [10.844, 6.576, 24.113], [4.76, 8.743, 23.703], [3.796, 6.189, 14.281], [8.76, 9.958, 17.152], [5.218, 3.464, 24.548], [6.078, -0.176, 24.193], [8.605, 3.104, 23.532], [1.948, 7.276, 17.276], [10.939, 7.201, 20.446], [9.855, 5.27, 20.322], [3.265, 8.768, 19.393], [9.972, 1.608, 23.41], [5.903, 6.768, 19.985], [0.793, 0.159, 24.021], [5.496, 8.558, 18.257], [7.396, 7.284, 18.413], [7.414, -0.076, 22.568], [2.3, 6.923, 19.313], [0.743, 1.706, 18.398], [3.464, 7.157, 23.929], [2.274, 0.027, 22.5], [6.826, 0.388, 17.43], [1.88, 6.634, 22.722], [6.385, 8.578, 22.3], [0.938, 1.664, 21.946], [0.7, 4.974, 22.079], [1.422, 8.603, 22.836], [9.273, 8.201, 18.204], [5.225, 1.87, 12.445], [0.923, 5.412, 18.664], [5.303, 0.852, 13.94], [6.583, 6.593, 15.269], [8.748, 3.479, 11.659], [1.875, 1.853, 15.888], [3.728, 2.096, 16.668], [7.834, 7.099, 14.065], [4.423, 9.974, 14.676], [1.549, 9.952, 14.776], [2.784, 5.092, 15.615], [10.903, 2.161, 16.709], [0.988, 9.637, 17.445], [0.505, 3.42, 20.035], [1.283, 5.446, 16.735], [3.81, 0.33, 17.27], [6.743, 0.609, 14.572], [9.722, 9.044, 15.592], [2.967, 3.845, 20.634], [2.744, 9.299, 13.559], [0.908, 8.441, 15.933], [2.588, 3.463, 17.755], [6.468, 7.059, 11.832], [10.717, 6.528, 15.696], [2.104, 3.03, 19.34], [10.591, 3.838, 16.53], [8.71, 3.63, 21.088], [5.692, 5.404, 14.425]]}, "run_times": ["melt and quench of 2 cells with the learned potential PET-MAD, 64 runs (172 atoms): 1,992 to 7,139 s each on 4 vCPUs (AMD EPYC, Intel Xeon).", "r²SCAN relaxation, 128 runs (172 atoms): 123 to 1,000 s each on 16 vCPUs (AMD EPYC, Intel Xeon).", "HSE06 single point, 4 runs (172 atoms): 624 to 1,039 s each on 16 vCPUs (AMD EPYC, Intel Xeon)."]}